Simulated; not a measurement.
{"formula": "CsAg2NbCl8", "space_group": "P-1", "property": "refractive index and optical absorption", "method": {"name": "r²SCAN+rVV10 by independent particles, moved to HSE06's gap, without excitons, local fields, phonons or spin–orbit coupling", "program": "dft", "known_error": "In our tests on 54 crystals with direct gaps over 1.2 eV, it missed the refractive index measured below the gap by 3% on average, while Abbe numbers were about a quarter too high, and absorption near the edge was often only half the measured."}, "notes": ["The onsets share the error of HSE06's gap. In our tests on nine compounds of Cu with an early transition metal, HSE06 was usually too wide, by 0.3 eV on average, and in two such oxides of Ag it was within 0.25.", "Coordinates of k are in the reciprocal axes of the conventional cell.", "The remaining notes are on the crystal's structure and ground state.", "r²SCAN+rVV10 puts Cu's and Ag's filled d levels too high, so such a compound's gap is typically 1 to 2 eV too narrow, and can close."], "caution": "Some of these results are doubtful; see the notes after them.", "values": {"refractive_index_at_long_wavelengths": 2.17, "electronic_permittivity": 4.7, "refractive_index_at_589_nm": 2.14, "refractive_index_at_589_nm_by_polarisation": {"at 39° from b": 1.88, "at 51° from b": 2.08, "at 24° from a": 2.5}, "birefringence_at_long_wavelengths": 0.311, "birefringence_at_589_nm": 0.628, "abbe_number": null, "onset_of_direct_absorption_at_1_per_μm_eV": 1.05, "onset_above_band_gap_eV": 0.01, "onset_of_direct_absorption_at_10_per_μm_eV": 2.05, "direct_absorption_at_589_nm_per_μm": 13, "efficiency_of_an_ideal_solar_cell_0.5_μm_thick_by_direct_absorption_percent": 31.2}, "structure": {"cell": {"a": 6.256, "b": 7.036, "c": 8.176, "alpha": 104.56, "beta": 98.03, "gamma": 88.58}, "sites": [["Cs", "1a", 0, 0, 0], ["Ag", "2i", 0.5245, 0.4949, 0.8039], ["Nb", "1g", 0, 0.5, 0.5], ["Cl", "2i", 0.0376, 0.5207, 0.2177], ["Cl", "2i", 0.1921, 0.7976, 0.6097], ["Cl", "2i", 0.3243, 0.3169, 0.508], ["Cl", "2i", 0.5182, 0.7852, 0.0529]], "relaxed_in": "r²SCAN+rVV10", "starting_structure": "a calculated one from the Alexandria database"}, "ground_state": {"method": "r²SCAN+rVV10", "program": "dft", "energy_above_hull_meV_per_atom": 91, "magnetic_order": "none"}, "notes_on_the_results": {"notes": ["Every transition is moved up by 0.65 eV, which makes the least direct gap 1.04 eV, as in HSE06. That is also its band gap.", "The transition across r²SCAN+rVV10's least direct gap, at the zone-boundary point k = (0.5, 0, −0.5), is weak: its Kane energy 2|p|²/m is 0.14 eV, as a mean over polarisations. No transition at that point up to 3.0 eV higher has a mean Kane energy of 1 eV.", "Some polarisation reaches 1 per μm at 1.04 eV, and at 1.40 eV all of them do, a spread of 0.36 eV. The first polarisation lies at 49° from a and the last at 41° from b, 77° apart.", "Up to 8 eV, the mean ε₂, smoothed by 0.1 eV, has 5 peaks, of which the lowest in energy and the most prominent are 2.2 at 1.5 eV, 2.6 at 2.4 eV, 3.0 at 4.2 eV and 2.8 at 7.3 eV.", "Light of 589 nm lies above the direct gap, so the index there is the real part of a complex one, which we haven't tested and which can change fast with the wavelength. The mean index doesn't rise from 656 nm to 486, where it is 2.17 and 1.70, so it has no Abbe number.", "Sunlight (AM1.5G) offers 46.1 mA/cm² above the band gap of 1.04 eV, of which a film 500 nm thick on a mirror, with no reflection at its front, absorbs 45.2. With only the radiative loss of a perfect absorber with that gap, a film's efficiency would be 31.2%. That is as uncertain as the absorption near the edge.", "The shift exceeds the gap that it corrects, so the strength of the absorption near the edge is uncertain.", "The remaining notes are on the crystal's structure and ground state.", "The crystal's relaxation moved far from the starting structure."]}, "run_times": {"this_property": ["HSE06 single point with band energies (12 atoms, 48 k-points, bands at 4 k-points): 24 s on 32 vCPUs (Intel Xeon).", "r²SCAN+rVV10 single point with independent-particle optics (12 atoms, 100 k-points, 50-point k-mesh for the optics, 125 bands, k·p interpolation between the k-points): 27 s on 16 vCPUs (Intel Xeon).", "r²SCAN+rVV10 single point with independent-particle optics (12 atoms, 100 k-points, 1 k-point for the optics, 21 empty bands): 22 s on 16 vCPUs (Intel Xeon).", "Together these used 26 vCPU-minutes."]}}